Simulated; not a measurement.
{"formula": "RbF", "space_group": "Fm-3m", "property": "relaxed structure and ground state", "method": {"name": "rVV10", "program": "VASP 6.6.1", "in_general": "The crystal is relaxed with density functional theory in VASP, a plane-wave PAW code, using rVV10, a nonlocal van der Waals functional, with spin. DFT starts from a learned potential's guess (PET-MAD or PET-OMat) where that lies near the starting structure, and from the starting structure too where the guess goes far. A few collinear magnetic orders are tried wherever a moment survives, and the relaxation keeps the starting symmetry unless such an order lowers it. All this is at 0 K, for perfectly ordered crystals, without zero-point energy, spin–orbit coupling or a Hubbard U. VASP gives the energies, forces and stresses, and our own optimiser moves the atoms and the cell, with the stress corrected for the finite cutoff."}, "structure": {"cell": {"a": 5.632}, "sites": [["Rb", "4a", 0, 0, 0], ["F", "4b", 0.5, 0.5, 0.5]], "relaxed_in": "rVV10", "starting_structure": "a measured one from the Crystallography Open Database", "before_relaxation": {"space_group": "Fm-3m", "cell": {"a": 5.64}, "sites": [["Rb", "4a", 0, 0, 0], ["F", "4b", 0.5, 0.5, 0.5]]}}, "values": {"volume_Å3_per_atom": 22.33, "density_g_per_cm3": 3.88, "formation_energy_eV_per_atom": -2.817, "band_gap_eV": 5.31, "least_direct_gap_eV": 5.42, "magnetic_order": "none"}, "measured": ["Measured at an unlisted temperature: a = 5.640 Å (Wyckoff, Crystal Structures, volume 1, 1963; COD 9008708). The relaxed volume is 0.4% smaller."], "notes_on_the_results": {"notes": ["Relaxed RbF: space group Fm-3m, 2 atoms in the primitive cell, 22.33 Å³ per atom, 3.88 g/cm³", "Neighbours: Rb has 6 F at 2.82 Å [RbF₆ octahedron]. F has 6 Rb at 2.82 Å. The shortest Rb–Rb distance is 3.98 Å.", "Formation energy: −2.817 eV per atom, from bcc Rb (space group Im-3m) and F₂ molecules.", "Magnetism: no moments survive from a start with parallel spins.", "Band gap (rVV10): 5.31 eV, indirect, from X to Γ. The least direct gap is 5.42 eV, at Γ."]}, "run_times": {"this_calculation": ["VASP, rVV10 single point, 2 runs (2 atoms): 17 s (5×5×5 k-mesh, spin-polarised, light settings) and 57 s (432 k-points) on 16 vCPUs (AMD EPYC).", "The learned potential PET-OMat, finite-difference Hessian to precondition DFT's relaxation (2 atoms): 8 s on 4 vCPUs (AMD EPYC).", "VASP, rVV10 relaxation (2 atoms, 5×5×5 k-mesh, 3 steps): 24 s on 16 vCPUs (AMD EPYC).", "VASP, rVV10 single point with band energies (2 atoms, 6×6×6 k-mesh, bands at 80 k-points): 20 s on 16 vCPUs (AMD EPYC).", "Together these used 32 vCPU-minutes."]}}